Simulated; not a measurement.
{"material": "amorphous Hf₈₃Sr₁₇ oxynitride with 43% N", "family": "amorphous high-κ oxides", "design": {"base": "Hf", "second": "Sr", "second_percent": 17, "third": null, "third_percent": 0, "fourth": null, "fourth_percent": 0, "nitrogen": 43}, "nominal_atomic_percent": {"Hf": 33.12, "N": 25.84, "O": 34.26, "Sr": 6.78}, "method": "One cell of this glass, which learned potentials quenched from the melt and DFT then relaxed. One cell's values scatter about the glass's. Springs kept the hot anions from pairing. So fast a quench leaves more disorder than a real glass has, and the composition may really crystallise or unmix. VASP then calculated the cells in r²SCAN+rVV10 at one k-point, without spin. A cell counts as relaxed if no force is over 0.15 eV/Å. A learned potential proposes how the ions follow a strain or a field, and directions in which it slides are pinned. That can leave one cell's modulus a fifth too high. The moduli are Voigt's averages, an upper bound. Neighbours are counted within 1.32 times the cation's usual distance to its three nearest anions, and their means are over the cations. The mean bond length averages each kind of bond's median. The formation energy is from the elements' crystals and molecules, whose runs had their own cutoff and k-meshes, with no correction. The electrons' responses are plain r²SCAN's. The spectrum is of independent electrons on a finer mesh, with the empty bands raised by HSE06's shift. Tauc's line is fitted where α is 30,000 to 200,000 per cm, and no gap is given where it ends well below the cells' lowest transitions. The index is at 633 nm, from ε∞ in a finite field, with that spectrum's dispersion.", "check_against_measurements": {"summary": "Against measurements on dense films and bulk glasses of oxides and oxynitrides, this method's mean error, and its root-mean-square error in a change, were: density 1% low and 5% (45 cases); Young's modulus 18% low and 21% (29 cases); index 1% high and 3% (34 cases); dielectric constant κ 3% low and 37% (76 cases); Tauc gap 13% low and 23% (31 cases, and 1 with no value). Over amorphous materials of all sorts, they were 1% high and 2% for 50 bond lengths, and 1% high and 13% for 53 coordination numbers. No formation energy or thermal conductivity was compared.", "properties": {"density": {"bar": "met", "least_change_taken_as_resolved": "12%"}, "Young's modulus": {"bar": "missed, with an error in a change of 21% (23% among films), against a bar of 11% and 64% for predicting no change", "least_change_taken_as_resolved": "26%"}, "refractive index": {"bar": "missed, with an error in a change of 4.1% among films, against a bar of 3.5% and 19% for predicting no change", "least_change_taken_as_resolved": "7%"}, "dielectric constant κ": {"bar": "missed, with an error in a change of 37% (45% among films), against a bar of 15% and 90% for predicting no change", "least_change_taken_as_resolved": "57%"}, "Tauc gap": {"bar": "missed, with an error in a change of 23%, against a bar of 9% and 39% for predicting no change", "least_change_taken_as_resolved": "26%"}, "mean bond length": {"bar": "missed, with an error in a change of 2.7% among films, against a bar of 2% and 22% for predicting no change", "least_change_taken_as_resolved": "4%"}, "mean coordination number": {"bar": "missed, with an error in a change of 13% (15% among films), against a bar of 10% and 69% for predicting no change", "least_change_taken_as_resolved": "17%"}}}, "atoms_in_the_cell": {"Hf": 33, "N": 26, "O": 34, "Sr": 7}, "density_g_per_cm3": 8.893, "youngs_modulus_gpa": 138.816, "mean_coordination": 5.95, "mean_bond_length_angstrom": 2.226, "formation_energy_ev_per_atom": -2.766, "static_dielectric_constant": 19.059, "refractive_index": 2.325, "tauc_gap_ev": 3.454, "bulk_modulus_gpa": 125.11, "shear_modulus_gpa": 52.779, "electronic_dielectric_constant": 5.101, "hse06_gap_between_levels_at_gamma_ev": 3.417, "failures": [], "structure_from_the_learned_potential": {"cubic_cell_side_angstrom": 11.159, "positions_angstrom": {"Hf": [[6.393, 7.302, 2.212], [6.968, 4.634, 11.037], [9.972, 1.516, 2.742], [9.754, 2.61, 10.894], [7.765, 3.901, 8.099], [1.255, 7.768, 10.027], [7.22, 10.395, 2.327], [4.06, 2.948, 11.022], [1.618, 2.546, 7.763], [10.087, 0.838, 7.729], [1.364, 1.018, 4.815], [1.45, 5.591, 6.457], [7.783, 4.022, 3.034], [4.483, 3.029, 5.887], [9.185, 6.763, 7.94], [9.643, 9.484, 9.6], [1.145, 4.382, 10.226], [4.332, 4.761, 8.464], [6.723, 9.11, 10.2], [9.321, 9.68, 4.497], [7.391, 1.539, 5.436], [3.842, 7.983, 7.002], [9.881, 3.562, 5.69], [9.587, 6.414, 11.015], [2.359, 6.299, 1.169], [7.076, 0.945, 10.016], [0.7, 0.517, 10.225], [9.974, 6.633, 5.064], [1.844, 1.845, 1.773], [7.451, 9.46, 6.972], [5.198, 2.503, 2.908], [3.836, 5.698, 3.818], [4.357, 7.132, 10.273]], "N": [[4.803, 6.703, 8.341], [11.109, 1.367, 0.934], [5.817, 3.979, 7.315], [3.881, 3.68, 4.044], [8.173, 5.622, 9.444], [8.858, 5.063, 6.713], [0.614, 2.26, 3.46], [5.031, 4.703, 10.415], [10.486, 7.487, 9.349], [9.574, 0.555, 9.739], [0.189, 4.919, 5.11], [10.404, 4.536, 10.986], [6.822, 10.718, 0.357], [3.255, 6.612, 5.627], [9.222, 10.788, 2.751], [8.618, 7.896, 6.052], [1.03, 0.488, 8.174], [0.356, 6.855, 0.747], [7.751, 10.689, 5.361], [2.152, 3.757, 0.845], [2.494, 5.99, 10.136], [6.231, 3.568, 1.622], [8.544, 2.2, 7.059], [8.861, 2.545, 4.222], [6.842, 10.655, 8.642], [7.813, 2.949, 10.077]], "O": [[6.427, 3.247, 4.523], [11.154, 6.98, 6.776], [5.485, 9.143, 2.492], [0.365, 9.673, 10.535], [8.973, 5.408, 3.803], [2.954, 3.114, 9.308], [7.944, 5.838, 1.304], [2.006, 5.919, 3.07], [9.684, 10.049, 7.547], [5.141, 1.525, 10.038], [2.432, 0.786, 11.106], [2.502, 0.313, 3.326], [0.82, 4.496, 8.073], [10.987, 10.87, 5.066], [0.079, 2.219, 6.412], [3.187, 9.802, 6.367], [3.016, 4.114, 6.925], [2.789, 1.708, 6.214], [3.98, 1.733, 1.556], [5.409, 1.233, 6.03], [2.804, 8.199, 0.322], [2.276, 8.146, 8.351], [4.738, 9.142, 9.835], [8.78, 8.641, 0.05], [6.137, 7.399, 0.114], [5.705, 8.669, 6.381], [7.886, 8.496, 3.012], [7.988, 8.316, 8.711], [0.296, 2.532, 9.561], [4.301, 6.488, 1.862], [5.983, 6.062, 3.728], [6.219, 0.743, 3.261], [10.679, 8.169, 4.019], [9.015, 3.005, 1.674]], "Sr": [[0.024, 4.679, 2.552], [4.055, 10.377, 0.806], [6.542, 6.255, 5.997], [4.237, 0.086, 8.128], [4.68, 10.352, 4.606], [10.877, 9.09, 1.737], [0.838, 9.309, 6.751]]}}, "structure_relaxed_by_dft": {"cubic_cell_side_angstrom": 11.144, "positions_angstrom": {"Hf": [[6.399, 7.239, 2.171], [6.989, 4.721, 10.973], [9.852, 1.579, 2.679], [9.737, 2.778, 10.852], [7.814, 3.873, 8.056], [1.256, 8.013, 10.03], [7.285, 10.313, 2.182], [4.135, 2.936, 11.077], [1.586, 2.601, 7.762], [10.057, 0.712, 7.435], [1.277, 1.054, 4.851], [1.546, 5.625, 6.458], [7.687, 4.115, 2.997], [4.437, 2.915, 5.743], [9.229, 6.742, 8.025], [9.536, 9.555, 9.661], [1.232, 4.452, 10.296], [4.42, 4.525, 8.332], [6.665, 8.99, 10.163], [9.242, 9.603, 4.436], [7.379, 1.545, 5.426], [3.876, 7.918, 6.963], [9.843, 3.622, 5.574], [9.667, 6.614, 0.116], [2.237, 6.861, 1.374], [7.083, 0.908, 9.895], [0.569, 0.626, 10.131], [10.033, 6.644, 5.109], [1.792, 1.759, 1.726], [7.458, 9.376, 6.975], [5.227, 2.37, 2.838], [3.87, 5.582, 3.727], [4.421, 6.817, 10.241]], "N": [[4.71, 6.516, 8.274], [10.969, 1.442, 0.87], [5.896, 3.824, 7.179], [3.808, 3.539, 3.917], [8.149, 5.584, 9.4], [8.918, 5.078, 6.719], [0.526, 2.231, 3.42], [5.019, 4.7, 10.333], [10.507, 7.484, 9.503], [9.505, 0.586, 9.575], [0.286, 4.932, 5.131], [10.512, 4.67, 11.07], [6.868, 10.688, 0.231], [3.365, 6.564, 5.533], [9.252, 10.763, 2.73], [8.599, 7.835, 6.029], [0.976, 0.543, 8.092], [0.172, 7.142, 1.141], [7.955, 10.749, 5.565], [2.218, 3.536, 0.75], [2.397, 6.263, 10.534], [6.093, 3.535, 1.512], [8.588, 2.215, 6.993], [8.743, 2.565, 4.161], [6.721, 10.519, 8.619], [7.792, 2.964, 10.026]], "O": [[6.332, 3.181, 4.442], [0.029, 6.961, 6.822], [5.55, 9.117, 2.332], [0.235, 9.781, 10.497], [9.057, 5.273, 3.926], [3.055, 3.069, 9.246], [7.951, 5.777, 1.424], [2.051, 5.864, 3.072], [9.722, 9.845, 7.642], [5.112, 1.454, 10.031], [2.234, 0.56, 0.04], [2.289, 0.147, 3.355], [1.034, 4.653, 8.174], [10.861, 10.973, 5.286], [0.085, 2.326, 6.374], [3.209, 9.733, 6.343], [3.042, 4.055, 6.825], [2.758, 1.663, 6.205], [3.937, 1.596, 1.559], [5.346, 1.109, 5.871], [2.368, 8.73, 0.711], [2.245, 8.1, 8.313], [4.655, 8.871, 9.965], [8.579, 8.573, 0.075], [6.221, 7.132, 0.078], [5.715, 8.578, 6.314], [7.855, 8.479, 3.126], [7.949, 8.241, 8.71], [0.329, 2.661, 9.543], [4.295, 6.682, 1.928], [6.1, 5.853, 3.614], [6.298, 0.621, 3.186], [10.8, 8.289, 4.214], [8.913, 3.108, 1.607]], "Sr": [[0.103, 4.665, 2.553], [4.116, 10.423, 0.702], [6.584, 6.197, 5.93], [4.139, 0.131, 8.033], [4.617, 10.244, 4.489], [0.311, 9.556, 1.931], [0.842, 9.251, 6.641]]}}, "run_times": ["melt and quench on the learned potential PET-MAD-S 1.6 (with VASP's single points, to correct its pressure), 6 runs (100 to 103 atoms): 8,200 to 9,541 s each on 4 vCPUs (AMD EPYC).", "r²SCAN+rVV10 relaxation in VASP, 6 runs (100 to 103 atoms): 326 to 2,288 s each on 16 vCPUs (AMD EPYC, Intel Xeon).", "r²SCAN response to a field in VASP, 4 runs (100 to 101 atoms): 987 to 2,360 s each on 16 vCPUs (AMD EPYC, Intel Xeon).", "r²SCAN+rVV10 force constants in VASP, 4 runs (100 to 101 atoms): 622 to 1,404 s each on 16 vCPUs (AMD EPYC, Intel Xeon).", "r²SCAN+rVV10 elastic constants in VASP, 6 runs (100 to 103 atoms): 820 to 1,766 s each on 16 vCPUs (AMD EPYC, Intel Xeon).", "HSE06 levels in VASP, 4 runs (100 to 101 atoms): 348 to 771 s each on 16 vCPUs (AMD EPYC).", "r²SCAN optical spectrum in VASP, 4 runs (100 to 101 atoms): 679 to 1,123 s each on 16 vCPUs (AMD EPYC, Intel Xeon)."]}